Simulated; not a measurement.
{"what": "The passage of one Sb atom through monolayer 1H-MoSe₂ with a vacancy of one Mo and three of its Se neighbours (cut from the upper face).", "series": ["Metals through monolayer 1H-MoSe₂ with a vacancy of one Mo and three of its Se neighbours (cut from the upper face) (the metal changes)", "Sb through openings in monolayer 1H-MoSe₂ (the opening changes)"], "method": "Plane-wave PAW DFT in our DFT code, with a smooth cutoff about 450 eV, Gaussian smearing of 0.01 eV, a dipole correction and a search for lower electronic states at each minimum and top. Structures, and every value that names no other method, are from r²SCAN+rVV10 on Γ alone, at its own lattice constant. The values of HSE06+rVV10, rev-vdW-DF2, RPBE are single points at those structures, and not their own minima or saddles. HSE06's rVV10 has our DFT code's own fitted damping. RPBE has no dispersion. Each value under energies includes the change that r²SCAN+rVV10 gave on a Γ-centred 3×3 k-mesh. The periodic cell is neutral, with one guest, and the sheet free-standing, with no substrate, metal film or field. Energies are static, with no zero-point or thermal terms, and with collinear spin and no spin–orbit coupling.", "search": "The learned potential PET-MAD-S 1.6 proposed the structures: it dropped the atom on up to ten spots of each face (or of one, where they're alike) and put it at 16 random places in the sheet, all within 2.5 Å of the defect's middle, and relaxed 12 ways through, of which 2 had their minima relaxed in DFT. The minima and tops given here were then relaxed in r²SCAN+rVV10, with every atom free and the cell fixed, the tops by a climbing elastic band. The atom was also dropped into the widest channel, and straight over the potential's best landing, in r²SCAN+rVV10 itself. The path is the lowest over all those hops, which may be joined through copies by symmetry. Hops that looked far lower than the highest weren't climbed. No path was tried on which the atom stays behind in place of one of the sheet's, so a lower route may exist. The landings and the path were chosen on the coarser k-mesh. In choosing the deepest minimum, one more within 0.15 eV of the lowest was also compared on the finer one.", "lab_check": "The barriers are unchecked, as we found no measured one for a metal's passage through a known opening. Against related measurements, mostly on supported sheets or bulk crystals, r²SCAN+rVV10 missed two of our marks. Taking a top under the free atom's energy plus 0.3 eV as passable, it gave 4 of 5 reported outcomes (3 of them inferred with DFT's help), but not the only one that was blocked, Au at bilayer silica. For K on graphene it gave a binding 46% (0.46 eV) stronger, and a height just over 7% lower, than those on graphite, against marks of 25% and 7%. It met our marks on 6 bond lengths in graphene's holes (1.2% off on average; 4 are EXAFS fits of N-doped carbon powders) and on adatoms' sites and magnetism (5 of 6 right, but not Co's site).", "known_errors": "The search can miss a lower path or minimum. A second one, with other random starts and twice the effort, moved 5 of 58 random cases' barriers by over 0.1 eV: one down by 0.4 eV (53%), and four up by 8 to 14%. Another learned potential led DFT to a barrier over 0.1 eV lower in 2 of 27 (by 4 to 5%), and to such a deeper minimum in 1 of 28 (by 7% of its binding). Cells about twice as large moved 10 barriers by 0.05 eV on average (1.5% of their mean, but 45% of the smallest), and their binding energies by up to 7%, though the cases that depend most on the k-mesh weren't among them. In 4 cases VASP, on the same structures, differed by up to 0.02 eV in the barrier (at most 8%) and up to 0.13 eV in the binding energy (29% of that one).", "definitions": "A minimum counts if the guest has pulled none of the sheet's atoms from its place and lies within 3.3 Å of the defect's axis, or else only where no other was found. A landing is the lowest such one that an atom dropped from that side relaxed into, which can lie within the sheet, or at which the proposed paths stopped at over 2.2 Å from the middle on that side, if the way from there has the same top. A barrier is the path's top over that landing, so it leaves out the energy to get away again afterwards. The binding energy is the free atom's and the empty sheet's, less that of the deepest minimum that counts, which needn't lie on the path. A height is over the sheet's middle plane, as that lies about the atom. The solid metal is rhombohedral Sb.", "empty_sheet": {"cell": "Mo26Se51", "unstrained_lattice_constant_A": 3.304, "faces_are_alike": false, "widest_straight_channel_radius_to_the_nuclei_A": 1.8, "cell_moment_muB": {"r²SCAN+rVV10": 0.0, "HSE06+rVV10": 0.0, "rev-vdW-DF2": 0.0, "RPBE": 0.0}, "highest_filled_and_lowest_empty_level_from_the_upper_vacuum_eV": {"r²SCAN+rVV10": [-5.38, -4.5], "HSE06+rVV10": [-5.7, -4.41]}, "about": "This is the lowest form that was found from starts near the plain cut. One whose atoms have hopped to other sites could be lower.", "largest_move_as_the_opening_relaxed_A": 2.61, "rebuilt": "Its lowest form that was found, which is used here, has moved one Se from a height of -1.7 to 0.9 Å."}, "free_atom_moment_muB": {"r²SCAN+rVV10": 3.0, "HSE06+rVV10": 3.0, "rev-vdW-DF2": 3.0, "RPBE": 3.0}, "outcome": "In r²SCAN+rVV10 the opening holds the atom 2.5 eV more tightly than the perfect sheet does, so getting away costs more than passing.", "energies": {"barrier_from_above_eV": {"r²SCAN+rVV10": 0.96, "HSE06+rVV10": 1.02, "rev-vdW-DF2": 0.96, "RPBE": 0.81}, "barrier_from_below_eV": {"r²SCAN+rVV10": 0.88, "HSE06+rVV10": 1.06, "rev-vdW-DF2": 0.85, "RPBE": 0.68}, "binding_energy_eV": {"r²SCAN+rVV10": 2.79, "HSE06+rVV10": 3.21, "rev-vdW-DF2": 2.94, "RPBE": 1.98}, "top_over_the_free_atom_eV": {"r²SCAN+rVV10": -1.83, "HSE06+rVV10": -2.18, "rev-vdW-DF2": -1.99, "RPBE": -1.17}, "deepest_minimum_over_the_solid_metal_eV": {"r²SCAN+rVV10": 0.0}, "top_over_the_solid_metal_eV": {"r²SCAN+rVV10": 0.96}, "deepest_minimum_over_an_adatom_on_the_perfect_sheet_eV": {"r²SCAN+rVV10": -2.5, "HSE06+rVV10": -2.86, "rev-vdW-DF2": -2.59, "RPBE": -2.05}, "top_over_an_adatom_on_the_perfect_sheet_eV": {"r²SCAN+rVV10": -1.54, "HSE06+rVV10": -1.84, "rev-vdW-DF2": -1.64, "RPBE": -1.25}}, "agreement": {"barrier_from_above": "The 4 functionals span 0.21 eV (22% of r²SCAN+rVV10's value), and agree on the sign.", "binding_energy": "The 4 functionals span 1.23 eV (44% of r²SCAN+rVV10's value), and agree on the sign.", "top_over_the_free_atom": "The 4 functionals span 1.01 eV (55% of r²SCAN+rVV10's value), and agree on the sign."}, "rates": {"about": "log₁₀ of the passages a second of an atom at the upper landing, by Arrhenius's law with an assumed, and not calculated, attempt frequency of 10¹³ per second. It leaves out getting away on the far side, and the atom's leaving by easier ways.", "at_100_C": {"r²SCAN+rVV10": 0.0, "HSE06+rVV10": -0.8, "rev-vdW-DF2": 0.0, "RPBE": 2.1, "spread_in_decades": 2.8}, "at_400_C": {"r²SCAN+rVV10": 5.8, "HSE06+rVV10": 5.4, "rev-vdW-DF2": 5.8, "RPBE": 6.9, "spread_in_decades": 1.6}}, "landing_from_above": {"height_A": 1.72, "nearest_neighbours_A": {"Mo": [2.74, 2.78]}, "guest_hirshfeld_moment_muB": 0.04, "guest_bader_charge_e": 0.24, "largest_move_of_a_sheet_atom_A": 0.31, "cell_moment_muB": {"r²SCAN+rVV10": 1.0, "HSE06+rVV10": 1.0, "rev-vdW-DF2": 1.0, "RPBE": 1.0}, "highest_filled_and_lowest_empty_level_from_the_upper_vacuum_eV": {"r²SCAN+rVV10": [-5.24, -4.74], "HSE06+rVV10": [-5.52, -4.59]}}, "landing_from_below": {"height_A": -1.81, "nearest_neighbours_A": {"Mo": [2.71, 2.71], "Se": [2.76]}, "guest_hirshfeld_moment_muB": 0.08, "guest_bader_charge_e": 0.37, "largest_move_of_a_sheet_atom_A": 0.16, "cell_moment_muB": {"r²SCAN+rVV10": 1.0, "HSE06+rVV10": 1.0, "rev-vdW-DF2": 1.0, "RPBE": 1.0}, "highest_filled_and_lowest_empty_level_from_the_upper_vacuum_eV": {"r²SCAN+rVV10": [-5.17, -4.77], "HSE06+rVV10": [-5.54, -4.7]}}, "top_of_the_path": {"height_A": -1.1, "nearest_neighbours_A": {"Se": [2.63, 2.66, 2.71], "Mo": [2.64, 3.04]}, "guest_hirshfeld_moment_muB": 0.07, "guest_bader_charge_e": 0.43, "largest_move_of_a_sheet_atom_A": 1.0, "cell_moment_muB": {"r²SCAN+rVV10": 1.0, "HSE06+rVV10": 1.0, "rev-vdW-DF2": 1.0, "RPBE": 1.0}, "highest_filled_and_lowest_empty_level_from_the_upper_vacuum_eV": {"r²SCAN+rVV10": [-5.28, -4.85], "HSE06+rVV10": [-5.51, -4.79]}, "energy_of_bending_the_sheet_alone_eV": 1.74}, "path": {"about": "From above to below, in r²SCAN+rVV10, without the finer mesh. Energies count from the landing from above, and the images' include the smearing's entropy.", "steps": [{"minimum_eV": 0.0, "height_A": 1.72, "nearest_neighbours_A": {"Mo": [2.74, 2.78]}}, {"hop": "climbed", "top_eV": 0.77, "images_height_A": [1.72, 1.21, 0.86, 0.35, 0.08, 0.26, 0.14], "images_eV": [0.0, 0.2, 0.42, 0.67, 0.74, 0.77, 0.73], "images_cell_moment_muB": [1.0, 1.0, 1.0, 1.0, 1.0, 1.0, 1.0]}, {"minimum_eV": 0.73, "height_A": 0.14, "nearest_neighbours_A": {"Se": [2.62], "Mo": [2.85, 2.94, 3.11]}}, {"hop": "climbed", "top_eV": 0.99, "images_height_A": [0.14, -0.01, -0.33, -1.1, -1.61, -1.82], "images_eV": [0.73, 0.65, 0.72, 0.99, 0.39, 0.11], "images_cell_moment_muB": [1.0, 1.0, 1.0, 1.0, 1.0, 1.0], "its_dips_relaxed": [{"minimum_eV": 0.63, "height_A": 0.02, "nearest_neighbours_A": {"Se": [2.64, 2.7, 2.73], "Mo": [2.75, 2.91, 3.01]}}]}, {"minimum_eV": 0.11, "height_A": -1.81, "nearest_neighbours_A": {"Mo": [2.71, 2.71], "Se": [2.76]}}], "crosses_this_far_from_the_axis_A": 0.7}, "structures": {"about": "Cartesian positions in Å, from r²SCAN+rVV10, of the guest and of 24 of the sheet's atoms about its way.", "cell": [[14.866, 8.583, 0.0], [-14.866, 8.583, 0.0], [0.0, 0.0, 17.0]], "empty": ["Mo 3.38 0.04 -0.09", "Se 4.93 -0.96 1.61", "Se 4.98 -0.91 -1.74", "Se -3.30 1.85 1.64", "Se -3.29 1.95 -1.73", "Se 1.49 -0.78 -1.33", "Mo -1.69 2.83 -0.02", "Se 0.00 1.38 0.90", "Se -1.67 4.69 1.64", "Se -1.63 4.73 -1.67", "Mo 1.69 2.83 -0.02", "Se 3.30 1.85 1.64", "Se 3.29 1.95 -1.73", "Mo 0.00 5.66 0.00", "Se 1.67 4.68 1.64", "Se 1.63 4.73 -1.67", "Mo -1.67 -2.89 -0.21", "Se 0.00 -3.60 1.54", "Se 0.00 -3.84 -1.81", "Mo 1.67 -2.88 -0.21", "Se 3.24 -3.75 1.56", "Se 3.32 -3.85 -1.78", "Mo -3.38 0.04 -0.09", "Se -1.49 -0.77 -1.32"], "landing_from_above": ["Sb 1.53 -0.87 1.76", "Mo 3.39 0.08 -0.08", "Se 4.94 -0.93 1.64", "Se 5.00 -0.95 -1.72", "Se -3.31 1.84 1.66", "Se -3.29 1.93 -1.72", "Se 1.65 -0.87 -1.57", "Mo -1.70 2.79 0.00", "Se 0.09 1.39 0.85", "Se -1.66 4.68 1.63", "Se -1.64 4.69 -1.67", "Mo 1.73 2.90 -0.03", "Se 3.35 1.93 1.61", "Se 3.29 1.97 -1.75", "Mo 0.00 5.66 -0.02", "Se 1.68 4.74 1.64", "Se 1.64 4.77 -1.71", "Mo -1.71 -2.90 -0.12", "Se -0.08 -3.77 1.59", "Se -0.03 -3.83 -1.75", "Mo 1.60 -2.89 -0.08", "Se 3.25 -3.77 1.62", "Se 3.31 -3.80 -1.71", "Mo -3.38 0.03 -0.08", "Se -1.38 -0.76 -1.14"], "landing_from_below": ["Sb 0.00 1.87 -1.85", "Mo 3.44 0.00 -0.15", "Se 4.94 -0.97 1.61", "Se 5.04 -0.95 -1.76", "Se -3.30 1.82 1.61", "Se -3.40 1.94 -1.77", "Se 1.56 -0.83 -1.39", "Mo -1.80 2.91 -0.11", "Se 0.00 1.48 0.88", "Se -1.65 4.72 1.62", "Se -1.67 4.81 -1.74", "Mo 1.79 2.91 -0.11", "Se 3.30 1.81 1.60", "Se 3.40 1.94 -1.77", "Mo 0.00 5.68 -0.04", "Se 1.65 4.72 1.62", "Se 1.67 4.81 -1.74", "Mo -1.67 -2.91 -0.20", "Se 0.00 -3.61 1.55", "Se 0.00 -3.86 -1.81", "Mo 1.68 -2.91 -0.20", "Se 3.24 -3.75 1.57", "Se 3.33 -3.87 -1.77", "Mo -3.44 0.01 -0.14", "Se -1.55 -0.82 -1.37"], "top_of_the_path": ["Sb 0.47 0.78 -1.02", "Mo 3.30 -0.03 -0.28", "Se 4.83 -0.95 1.50", "Se 5.03 -0.93 -1.83", "Se -3.35 1.86 1.70", "Se -3.29 1.93 -1.68", "Se 1.88 -1.10 -2.19", "Mo -1.74 2.80 0.06", "Se -0.05 1.60 1.46", "Se -1.67 4.71 1.68", "Se -1.63 4.69 -1.61", "Mo 1.75 2.87 -0.04", "Se 3.31 1.76 1.55", "Se 3.37 1.99 -1.80", "Mo 0.01 5.66 0.03", "Se 1.66 4.70 1.70", "Se 1.65 4.77 -1.67", "Mo -1.70 -2.89 -0.14", "Se 0.08 -3.56 1.47", "Se -0.03 -3.84 -1.82", "Mo 1.72 -2.81 -0.32", "Se 3.24 -3.68 1.49", "Se 3.36 -3.89 -1.84", "Mo -3.41 0.04 -0.03", "Se -1.63 -0.87 -1.48"]}, "run_times": ["relaxation with r²SCAN+rVV10 in our DFT code (3 atoms): 7 s on 8 vCPUs (AMD EPYC).", "starting structures, relaxed by the learned potential PET-MAD-S 1.6 (77 atoms): 65 s on 4 vCPUs (AMD EPYC).", "r²SCAN+rVV10 relaxations in our DFT code, with searches for lower electronic states, 43 runs (77 to 78 atoms): 201 to 1,386 s each on 16 vCPUs (AMD EPYC, AMD EPYC 9755, Intel Xeon).", "a search for resting places and paths, by the learned potential PET-MAD-S 1.6 (78 atoms): 1,788 s on 8 vCPUs (AMD EPYC).", "r²SCAN+rVV10 climbing elastic band in our DFT code, with a search for lower electronic states at its top, 5 runs (78 atoms): 2,170 to 14,408 s each on 16 vCPUs (AMD EPYC, Intel Xeon).", "single points in our DFT code, with searches for lower electronic states, by r²SCAN+rVV10, rev-vdW-DF2, RPBE, 6 runs (1 to 78 atoms): 48 to 2,923 s each on 16 vCPUs (AMD EPYC, AMD EPYC 9755, Intel Xeon).", "HSE06+rVV10 single point in our DFT code, started from r²SCAN+rVV10's, with searches for lower electronic states, 3 runs (78 atoms): 106 to 125 s each on one H100.", "single points in our DFT code, with searches for lower electronic states, by r²SCAN+rVV10 (77 atoms): 1,192 s on 16 vCPUs (AMD EPYC).", "HSE06+rVV10 single point in our DFT code, started from r²SCAN+rVV10's, with searches for lower electronic states, 2 runs (1 to 77 atoms): 15 to 182 s each on one H200.", "r²SCAN+rVV10 relaxation of the solid metal in our DFT code (2 atoms): 16 s on 8 vCPUs (AMD EPYC)."]}